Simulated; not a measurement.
{"formula": "MgSn2Se4", "space_group": "C2/m", "property": "Bader charges", "method": {"name": "r²SCAN+rVV10, with Bader's analysis of the density", "program": "our DFT code", "known_error": "In our tests on over 100 crystals, our DFT code's and VASP's mean charges of an element differed by 0.01 e in the median, and by about 0.3 e at most, in perchlorates, where our DFT code's match a calculation with all the electrons."}, "notes": ["Sites are numbered by element in the order of the structure's list, and are given only where an element's atoms differ by 0.05 e or more.", "A Bader charge is not an oxidation state: in a salt it's usually smaller, and in an alloy it also counts how the atoms share the space.", "Our own script averages the atoms' charges, and gives any maximum of the density on a bond between two like atoms of a non-metal or metalloid to those atoms.", "The values leave out spin–orbit coupling."], "caution": "The crystal's structure or ground state is in some doubt; see the notes after the results.", "values": {"mean_charges_e": {"Mg": 1.67, "Sn": 0.91, "Se": -0.87}, "charges_of_unlike_sites_e": {"Se1": -0.61, "Se2": -1.13}, "mean_basin_volumes_Å3": {"Mg": 6.3, "Sn": 22.9, "Se": 30.8}}, "structure": {"cell": {"a": 13.996, "b": 4.118, "c": 6.479, "beta": 110.24}, "sites": [["Mg", "2a", 0, 0, 0], ["Sn", "4i", 0.2874, 0, 0.3071], ["Se", "4i", 0.0764, 0, 0.4546], ["Se", "4i", 0.3686, 0, 0.9937]], "relaxed_in": "r²SCAN+rVV10", "starting_structure": "a calculated one from the Alexandria database"}, "ground_state": {"method": "r²SCAN+rVV10", "program": "our DFT code", "energy_above_hull_meV_per_atom": 95, "magnetic_order": "none"}, "notes_on_the_results": {"notes": ["The remaining notes are on the crystal's structure and ground state.", "In r²SCAN+rVV10, a gap as narrow as this crystal's is often half the real one, or less."]}, "run_times": {"this_property": ["Our DFT code, r²SCAN+rVV10 single point with Bader charges (7 atoms, 243 k-points): 22 s on 4 vCPUs (AMD EPYC)."]}}